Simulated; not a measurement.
{"formula": "Pd14CuSb", "space_group": "Amm2", "property": "relaxed structure and formation energy", "method": {"name": "r²SCAN", "program": "dft", "known_error": "On alloys and other crystals with few anions or none in our tests, it missed measured formation enthalpies by 0.05 eV per atom and volumes by 1.5% on average. Its competing phases and elements may have used any of our builds. Put on one zero, their energies agreed within 0.13 meV per atom in nine of ten, but about one magnetic run in fifty ended in another state."}, "notes": ["A learned potential took the relaxation's first steps, and DFT finished it. No distortion of lower symmetry was looked for, except any that an order of spins or orbitals brings, so the crystal may be unstable against one.", "The values with spin–orbit coupling rest on a further run, with no atom moved and the spins started along c. All the others leave it out.", "The hull is built from a list of measured and predicted phases of these elements, in the same method. Most of those were relaxed by a learned potential and then loosely by DFT, which in a few left the potential's cell as it was.", "In our tests the cohesive energies of 22 transition metals missed by 0.4 eV per atom on average, and a compound carries its elements' errors in proportion.", "The states at the Fermi level are averaged over about 0.1 eV.", "A label such as Pd1 counts that element's sites, in the structure's order.", "The formation energy is relative to fcc Pd (ferromagnetic in r²SCAN, unlike the real metal; the moments lower that metal by about 10 meV per Pd atom), fcc Cu and rhombohedral Sb.", "Our list of phases has no other structure of this formula, so none was compared."], "caution": "Some of these results are doubtful; see the notes after them.", "structure": {"cell": {"a": 9.052, "b": 5.616, "c": 9.48}, "sites": [["Pd", "2a", 0, 0, 0], ["Pd", "2a", 0, 0, 0.4987], ["Pd", "4c", 0.2466, 0, 0.6721], ["Pd", "4c", 0.25, 0, 0.1742], ["Pd", "4d", 0, 0.2492, 0.2504], ["Pd", "4e", 0.5, 0.2494, 0.6037], ["Pd", "8f", 0.2567, 0.2484, 0.4221], ["Cu", "2b", 0.5, 0, 0.3487], ["Sb", "2b", 0.5, 0, 0.85]], "relaxed_in": "r²SCAN", "before_relaxation": {"source": "a calculated one from the Alexandria database", "space_group": "Amm2", "cell": {"a": 9.156, "b": 5.674, "c": 9.589}, "sites": [["Pd", "2a", 0, 0, 0], ["Pd", "2a", 0, 0, 0.4984], ["Pd", "4c", 0.247, 0, 0.6718], ["Pd", "4c", 0.2501, 0, 0.1741], ["Pd", "4d", 0, 0.2494, 0.2502], ["Pd", "4e", 0.5, 0.2495, 0.603], ["Pd", "8f", 0.2566, 0.2486, 0.4221], ["Cu", "2b", 0.5, 0, 0.3483], ["Sb", "2b", 0.5, 0, 0.8492]]}}, "values": {"formation_energy_eV_per_atom": -0.106, "energy_above_hull_meV_per_atom": 30, "cohesive_energy_eV_per_atom": 4.1, "band_gap_eV": 0.0, "states_at_fermi_level_per_eV_per_atom": 1.15, "unenhanced_sommerfeld_coefficient_mJ_per_K2_per_mol_of_atoms": 2.71, "density_g_per_cm3": 11.54, "volume_Å3_per_atom": 15.06, "magnetic_order": "ferromagnetic", "kind_of_order_is_decided_in_this_method": false, "net_moment_μB_per_formula_unit": 2.25, "formation_energy_with_spin_orbit_eV_per_atom": -0.105, "band_gap_with_spin_orbit_eV": 0.0, "states_at_fermi_level_with_spin_orbit_per_eV_per_atom": 1.2, "dimensions_of_bonding": 3, "is_polar": true, "nearest_neighbours_Å": {"Pd–Cu": 2.7, "Pd–Sb": 2.7, "Pd–Pd": 2.73}, "neighbours": {"Pd1, Pd2 and Pd5": "12 Pd at 2.74 to 2.84 Å [anticuboctahedron]", "Pd3": "11 Pd at 2.74 to 2.81 Å and 1 Sb at 2.85 Å [cuboctahedron]", "Pd4": "11 Pd at 2.73 to 2.81 Å and 1 Cu at 2.80 Å [cuboctahedron]", "Pd6": "2 Cu at 2.72 and 2.79 Å, 2 Sb at 2.72 and 2.79 Å and 8 Pd at 2.75 to 2.82 Å [anticuboctahedron]", "Pd7": "1 Cu at 2.70 Å, 1 Sb at 2.70 Å and 10 Pd at 2.73 to 2.84 Å [cuboctahedron]", "Cu": "10 Pd at 2.70 to 2.80 Å and 2 Sb at 2.81 Å [anticuboctahedron]", "Sb": "10 Pd at 2.70 to 2.85 Å and 2 Cu at 2.81 Å [anticuboctahedron]"}, "lowest_mixture_of_other_formulas": [{"formula": "Pd13Sb2", "space_group": "P-1", "share_of_atoms": 0.469, "formation_energy_eV_per_atom": -0.256, "structure_is_by_analogy": true}, {"formula": "Pd", "share_of_atoms": 0.406}, {"formula": "PdCu", "space_group": "Pm-3m", "share_of_atoms": 0.125, "formation_energy_eV_per_atom": -0.124, "structure_is_from": "the Materials Project"}], "energy_above_that_mixture_meV_per_atom": 30}, "notes_on_the_results": {"notes": ["The relaxed crystal is itself among the listed phases, one from Alexandria.", "The magnetic order is undecided, since the lowest states are too close to rank with confidence. DFT often gives a metal weak moments that the real one lacks, so this one's may not be real."]}, "run_times": {"relaxation_and_ground_state": ["The learned potential PET-MAD, first guess at the structure, which DFT may not use (16 atoms): 16 s on 4 vCPUs (Intel Xeon).", "r²SCAN single point, 2 runs (16 atoms): 25 s (144 k-points, light settings) and 32 s (48 k-points, spin-polarised) on 4 vCPUs (Intel Xeon).", "r²SCAN single point, 27 runs (spin-polarised): from 11 s (16 atoms, 144 k-points, light settings) to 3.0 min (32 atoms, 64 k-points, light settings) on 16 vCPUs, summing to 27 min.", "r²SCAN relaxation (16 atoms, 180 k-points, spin-polarised, 4 steps): 36 s on 16 vCPUs (AMD EPYC).", "r²SCAN single point, 9 runs (spin-polarised, light settings): from 78 s to 3.1 min (both of those: 32 atoms, 72 k-points) on 16 vCPUs, summing to 17 min.", "r²SCAN single point with band energies (16 atoms, 960 k-points, bands at 188 k-points, spin-polarised): 2.3 min on 16 vCPUs (AMD EPYC).", "r²SCAN single point with density of states (16 atoms, 90 k-points, 720-point k-mesh for the density of states, spin-polarised): 40 s on 16 vCPUs (AMD EPYC).", "r²SCAN+SOC single point with density of states (16 atoms, 90 k-points, 720-point k-mesh for the density of states): 2.1 min on 16 vCPUs (AMD EPYC).", "Together these used 14 vCPU-hours."]}}